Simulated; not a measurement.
{"formula": "CrSb2", "space_group": "Pnnm", "property": "sound speeds, the Debye temperature, and rough estimates of the thermal conductivity", "method": {"name": "Christoffel's equation for sound, starting from the crystal as relaxed in MS2", "program": "VASP 6.6.1", "run_in": "MS2", "by_quantity": ["Debye temperature, longitudinal speed of sound, transverse speed of sound: MS2, from the elastic constants"], "in_general": "The elastic constants, from strained cells in the ground state's own method, give the speeds and the Debye temperature. Cahill's model gives the conductivity of a glass, and Slack's formula a rough one for the crystal, with no scattering calculated and the anharmonicity guessed from Poisson's ratio. In our test on 51 measured crystals, with r²SCAN's elastic constants, Slack's was typically off by a factor of 2.6, either way. The ground state's own program gives the stresses. Our own scripts fit the elastic constants to them, and apply the published formulas.", "caveats": ["In our tests on magnetic metals, MS2's runs in VASP on one structure settled in states up to 0.17 eV per atom apart."]}, "values": {"longitudinal_sound_speed_of_a_polycrystal_in_km/s": 4.46, "shear_sound_speed_of_a_polycrystal_in_km/s": 2.65, "Debye_mean_of_the_sound_speeds_in_km/s": 2.91, "highest_sound_speed_in_any_direction_in_km/s": 4.97, "lowest_sound_speed_in_any_direction_in_km/s": 2.08, "acoustic_impedance_of_a_polycrystal_in_MRayl": 32.4, "Debye_temperature_from_the_elastic_constants_in_K": 307, "least_lattice_thermal_conductivity_at_300_K_by_Cahill's_model_in_W/(m_K)": 0.64, "lattice_thermal_conductivity_at_300_K_by_Slack's_formula_in_W/(m_K)": 13.7}, "structure": {"cell": {"a": 5.973, "b": 6.871, "c": 3.289}, "sites": [["Cr", "2a", 0, 0, 0], ["Sb", "4g", 0.1807, 0.3629, 0]], "relaxed_in": "MS2", "starting_structure": "a measured one from the Crystallography Open Database"}, "notes_on_the_results": {"notes": ["Sound, from the elastic constants by VASP's MS2: in a polycrystal 4.46 km/s lengthwise and 2.65 in shear, from a bulk modulus of 76.0 GPa, a shear modulus of 51.2 GPa and a density of 7.27 g/cm³. Its acoustic impedance is 32.4 MRayl.", "The three waves' speeds in km/s are 4.53, 3.17 and 2.84 along a; 4.75, 3.17 and 2.08 along b; 4.17, 2.84 and 2.08 along c. Over all directions they range from 2.08 to 4.97.", "Debye temperature: 307 K, from a mean speed of 2.91 km/s, which is over the single crystal's directions and weights the slowest waves most.", "Cahill's model gives 0.64 W/(m K) at 300 K for the conductivity that its lattice would have as a glass, which is roughly the least that it could have.", "Slack's formula gives 14 W/(m K) at 300 K, for 6 atoms in the primitive cell and a Grüneisen parameter of 1.39, which is only guessed from Poisson's ratio, 0.22. No scattering of phonons was calculated."]}, "run_times": {"this_calculation": ["The learned potential PET-OMat, finite-difference Hessian to precondition DFT's relaxation, 9 runs (12 atoms): 15 to 19 s each on 4 vCPUs (AMD EPYC), summing to 2.7 min.", "VASP, MS2 relaxation in a fixed cell for the elastic constants, 9 runs (12 atoms, 504 k-points, spin-polarised): from 79 min (3 steps) to 5.7 h (4 steps) on 32 vCPUs, summing to 27 h.", "Together these used 872 vCPU-hours."]}}